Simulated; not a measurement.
{"formula": "CaNiCuAl", "space_group": "R3m", "property": "electric field gradients and quadrupole couplings", "method": {"name": "r²SCAN", "program": "our DFT code", "known_error": "In our tests on 74 crystals, 83 quadrupole couplings of various elements lay typically 10% from the measured ones, and within 25% four times in five, though small ones can be far off."}, "notes": ["The gradients are for atoms at rest. Vzz is the tensor's principal value of largest size. A coupling is the size of eQVzz/h, for the isotope's tabulated quadrupole moment Q (Stone, IAEA, INDC(NDS)-0833, 2021).", "The gradient at Ni is less sure than the known error says. In our repeats of gradients over 0.3 × 10²¹ V/m² that passed our other checks, our DFT code's and VASP's sizes differed by over a quarter at 17 of 48 sites of Ni and 12 of 44 of Ir, against 4% of all others."], "caution": "Some of these results are doubtful; see the notes after them.", "values": {"sites": {"Ca": {"Vzz_1e21_V_per_m2": -3.84, "asymmetry": 0.0, "isotope": "43Ca", "quadrupole_coupling_size_MHz": 3.79, "highest_NQR_line_MHz": 0.812}, "Ni": {"Vzz_1e21_V_per_m2": 3.94, "asymmetry": 0.0, "isotope": "61Ni", "quadrupole_coupling_size_MHz": 15.4, "highest_NQR_line_MHz": 7.71}, "Cu": {"Vzz_1e21_V_per_m2": 6.57, "asymmetry": 0.0, "Vzz_axis": "along c", "isotope": "63Cu", "quadrupole_coupling_size_MHz": 34.9, "highest_NQR_line_MHz": 17.5}, "Al": {"Vzz_1e21_V_per_m2": 4.55, "asymmetry": 0.0, "isotope": "27Al", "quadrupole_coupling_size_MHz": 16.1, "highest_NQR_line_MHz": 4.84}}}, "structure": {"cell": {"a": 4.166, "c": 14.863}, "sites": [["Ca", "3a", 0, 0, 0], ["Ni", "3a", 0, 0, 0.188], ["Cu", "3a", 0, 0, 0.8093], ["Al", "3a", 0, 0, 0.506]], "relaxed_in": "r²SCAN", "starting_structure": "a calculated one from the Alexandria database"}, "ground_state": {"method": "r²SCAN", "program": "our DFT code", "energy_above_hull_meV_per_atom": 70, "magnetic_order": "none"}, "notes_on_the_results": {"notes": ["By Löwdin's projections, Cu's d orbitals hold 9.73 electrons, and dxy + dx²−y² − (dxz + dyz)/2 − dz² is −0.05, with z along the axis of Vzz. These counts move charge from anions to cations, so they compare only between sites with like neighbours, and to about 0.03 electron. A positive imbalance makes Vzz more positive, but uneven p orbitals, which aren't counted, often outweigh it.", "At Ca, Ni and Al, a coarser mesh of k-points may change the gradient by up to a quarter, or by 0.04 × 10²¹ V/m² where it is small."]}, "run_times": {"this_property": ["Our DFT code, r²SCAN single point with electric field gradients (4 atoms, 15,680 k-points): 29 s on 16 vCPUs (AMD EPYC).", "Our DFT code, r²SCAN single point with electric field gradients (4 atoms, 5,600 k-points): 50 s on 4 vCPUs (AMD EPYC).", "Our DFT code, r²SCAN single point (4 atoms, 3,125 k-points): 34 s on 4 vCPUs (AMD EPYC).", "Together these used 13 vCPU-minutes."]}}